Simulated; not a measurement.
{"material": "amorphous Si₆₇H₂₅C₈ at 2.216 g/cm³", "family": "covalent amorphous films", "design": {"base": "Si", "second": "H", "second_percent": 25, "third": "C", "third_percent": 8, "fourth": null, "fourth_percent": 0, "packing": 99}, "nominal_atomic_percent": {"C": 8.0, "H": 25.0, "Si": 67.0}, "method": "One cell of this glass, which learned potentials quenched from the melt and DFT then relaxed. One cell's values scatter about the glass's. Springs hindered gas molecules from forming while it was hot, and where there is Si they also hinder any O from bonding to C or H. The density is an input. So fast a quench leaves far more dangling bonds than a real film has, and the composition may really crystallise or unmix. VASP then calculated the cells in r²SCAN+rVV10 at one k-point, without spin. A learned potential proposes how the ions follow a strain or a field, and directions in which it slides are pinned. That can leave one cell's modulus a fifth too high. The moduli are Voigt's averages, an upper bound. Neighbours are counted within 0.4 Å of the sum of their covalent radii but not across four-membered rings, and their means are over the atoms other than hydrogen. The mean bond length averages each kind of bond's median, and leaves out bonds to hydrogen. The formation energy is from the elements' crystals and molecules, with no correction. The electrons' responses are plain r²SCAN's. The spectrum is of independent electrons on a finer mesh, with the empty bands raised by HSE06's shift. The index is at 633 nm, from ε∞ in a finite field, with that spectrum's dispersion.", "check_against_measurements": {"summary": "Against measurements on deposited films, at their measured densities, this method's mean error, and its root-mean-square error in a change, were: Young's modulus 15% high and 31% (9 cases, and 4 with no value); index 31% high and 76% (10 cases, and 7 with no value); dielectric constant κ 4% low and 23% (13 cases, and 1 with no value). Over amorphous materials of all sorts, they were 1% high and 2% for 50 bond lengths, and 1% high and 13% for 53 coordination numbers. The index did no better than predicting no change. No formation energy or thermal conductivity was compared.", "properties": {"Young's modulus": {"bar": "missed, with an error in a change of 31%, against a bar of 22% and 143% for predicting no change", "least_change_taken_as_resolved": "37%"}, "dielectric constant κ": {"bar": "missed, with an error in a change of 23%, against a bar of 15% and 40% for predicting no change", "least_change_taken_as_resolved": "27%"}, "mean bond length": {"bar": "missed, with an error in a change of 2.7% among films, against a bar of 2% and 22% for predicting no change", "least_change_taken_as_resolved": "4%"}, "mean coordination number": {"bar": "missed, with an error in a change of 13% (15% among films), against a bar of 10% and 69% for predicting no change", "least_change_taken_as_resolved": "17%"}}, "failed": {"refractive index": "an error in a change of 76%, against a bar of 3.5% and 18% for predicting no change"}}, "caution": "Some of these results are doubtful; see the notes after them.", "atoms_in_the_cell": {"C": 10, "H": 30, "Si": 81}, "density_g_per_cm3": 2.216, "youngs_modulus_gpa": 102.226, "mean_coordination": 4.022, "mean_bond_length_angstrom": 2.285, "formation_energy_ev_per_atom": 0.168, "pressure_gpa": 3.522, "bulk_modulus_gpa": 76.135, "shear_modulus_gpa": 40.05, "hse06_gap_between_levels_at_gamma_ev": 0.258, "failures": ["It gave no response to a field. Its ε∞ was very uneven or far too large, as a level in the gap can make it, and is left out."], "structure_from_the_learned_potential": {"cubic_cell_side_angstrom": 12.203, "positions_angstrom": {"C": [[0.787, 7.297, 1.729], [1.534, 11.253, 11.334], [6.77, 7.197, 3.514], [11.502, 9.763, 9.528], [8.55, 3.772, 5.213], [0.912, 5.201, 10.9], [0.383, 8.208, 0.597], [10.046, 5.333, 1.429], [9.799, 7.784, 3.417], [9.121, 4.966, 2.584]], "H": [[4.676, 1.61, 4.531], [11.416, 10.825, 9.719], [9.83, 8.022, 12.16], [11.671, 7.861, 0.125], [1.147, 8.236, 12.026], [10.465, 4.437, 0.96], [1.689, 10.266, 11.762], [0.212, 9.609, 8.962], [0.254, 9.395, 3.717], [11.333, 6.742, 10.081], [0.07, 2.74, 2.074], [12.203, 5.477, 11.428], [0.691, 5.197, 9.835], [10.889, 5.937, 1.758], [0.715, 6.25, 1.423], [9.886, 8.104, 2.378], [10.75, 7.342, 3.711], [1.671, 5.957, 11.098], [0.445, 7.848, 8.078], [6.862, 8.109, 4.116], [1.295, 11.154, 10.282], [8.169, 8.801, 5.327], [1.654, 3.69, 0.782], [9.532, 5.891, 0.641], [0.135, 7.412, 2.592], [1.719, 8.548, 10.198], [2.464, 11.813, 11.436], [11.869, 5.993, 4.418], [11.625, 9.242, 10.476], [0.211, 9.228, 0.944]], "Si": [[0.189, 12.108, 0.063], [0.849, 10.723, 4.06], [9.662, 0.351, 10.267], [8.712, 5.571, 5.798], [3.565, 5.261, 8.687], [4.486, 10.9, 2.537], [3.414, 8.132, 4.342], [7.859, 11.531, 6.949], [3.605, 7.494, 7.954], [2.223, 1.914, 4.185], [5.586, 4.474, 7.743], [6.218, 8.221, 9.951], [10.501, 2.836, 7.975], [6.136, 1.281, 4.528], [0.958, 0.182, 7.62], [6.382, 5.576, 0.78], [10.756, 6.042, 6.96], [9.829, 3.736, 3.827], [2.309, 1.845, 6.554], [2.008, 3.926, 7.524], [6.113, 0.835, 9.946], [10.053, 9.087, 8.543], [4.216, 2.085, 0.715], [7.438, 9.561, 1.182], [8.338, 5.774, 9.453], [3.377, 2.477, 10.763], [9.373, 9.22, 4.531], [0.159, 1.685, 3.133], [8.522, 6.457, 3.654], [3.909, 0.72, 9.298], [11.799, 11.527, 5.939], [2.559, 7.475, 2.291], [6.254, 7.657, 1.786], [12.023, 4.159, 6.864], [3.141, 10.404, 4.508], [4.098, 11.127, 6.51], [1.053, 12.065, 2.152], [8.269, 10.69, 3.037], [8.89, 3.573, 9.483], [5.158, 6.499, 4.167], [11.575, 1.141, 9.115], [9.568, 2.407, 11.348], [11.967, 4.504, 4.513], [8.183, 9.433, 9.873], [6.16, 10.072, 6.265], [2.815, 4.914, 5.613], [7.818, 11.607, 9.269], [6.466, 5.982, 10.729], [6.784, 1.356, 6.787], [4.196, 8.733, 1.281], [10.277, 6.864, 9.059], [9.209, 0.249, 1.838], [5.853, 8.063, 7.584], [11.914, 2.0, 11.286], [7.185, 6.135, 7.465], [2.755, 11.072, 8.418], [5.764, 11.032, 0.423], [1.413, 3.521, 11.523], [3.217, 0.697, 2.358], [9.675, 0.306, 5.587], [4.434, 1.158, 7.072], [4.361, 4.429, 0.755], [10.844, 9.489, 6.351], [0.123, 7.705, 6.625], [6.28, 11.146, 4.077], [4.517, 4.571, 10.63], [1.925, 4.139, 3.662], [10.147, 1.415, 3.572], [3.545, 5.447, 2.607], [10.227, 11.368, 0.003], [8.072, 2.052, 0.893], [9.173, 9.333, 11.934], [5.142, 4.565, 5.462], [6.91, 3.466, 4.238], [7.588, 4.057, 2.051], [6.809, 2.73, 8.751], [8.917, 2.369, 6.38], [6.178, 1.078, 0.017], [4.651, 9.416, 11.244], [2.964, 9.066, 9.589], [2.31, 7.163, 6.048]]}}, "structure_relaxed_by_dft": {"cubic_cell_side_angstrom": 12.203, "positions_angstrom": {"C": [[0.767, 7.286, 1.73], [1.566, 11.203, 11.35], [6.759, 7.199, 3.495], [11.562, 9.795, 9.507], [8.541, 3.798, 5.199], [0.877, 5.207, 10.958], [0.372, 8.192, 0.583], [10.049, 5.354, 1.394], [9.803, 7.802, 3.408], [9.14, 4.974, 2.57]], "H": [[4.615, 1.615, 4.498], [11.473, 10.855, 9.723], [9.862, 8.007, 12.12], [11.669, 7.834, 0.092], [1.155, 8.228, 12.026], [10.493, 4.462, 0.932], [1.707, 10.209, 11.776], [0.254, 9.651, 8.901], [0.211, 9.429, 3.678], [11.426, 6.788, 10.033], [12.118, 2.735, 2.137], [12.155, 5.464, 11.485], [0.653, 5.187, 9.89], [10.871, 6.0, 1.709], [0.703, 6.232, 1.432], [9.919, 8.123, 2.367], [10.742, 7.341, 3.728], [1.613, 5.994, 11.146], [0.436, 7.855, 8.049], [6.856, 8.118, 4.098], [1.361, 11.119, 10.287], [8.157, 8.827, 5.336], [1.641, 3.68, 0.858], [9.495, 5.88, 0.604], [0.105, 7.408, 2.59], [1.695, 8.52, 10.199], [2.488, 11.775, 11.502], [11.887, 6.006, 4.419], [11.706, 9.254, 10.445], [0.184, 9.214, 0.931]], "Si": [[0.198, 12.058, 0.055], [0.855, 10.731, 4.049], [9.687, 0.34, 10.264], [8.7, 5.603, 5.797], [3.559, 5.275, 8.659], [4.461, 10.895, 2.498], [3.415, 8.126, 4.336], [7.841, 11.572, 6.922], [3.592, 7.502, 7.917], [2.16, 1.874, 4.192], [5.608, 4.5, 7.754], [6.23, 8.219, 9.943], [10.508, 2.843, 7.969], [6.071, 1.28, 4.466], [0.996, 0.179, 7.638], [6.395, 5.574, 0.748], [10.744, 6.03, 6.976], [9.837, 3.736, 3.823], [2.332, 1.847, 6.559], [1.988, 3.905, 7.565], [6.142, 0.867, 9.952], [10.093, 9.124, 8.534], [4.248, 2.099, 0.743], [7.432, 9.55, 1.149], [8.383, 5.784, 9.493], [3.401, 2.49, 10.798], [9.363, 9.234, 4.523], [0.082, 1.635, 3.15], [8.522, 6.467, 3.636], [3.921, 0.699, 9.374], [11.85, 11.544, 5.943], [2.539, 7.464, 2.289], [6.224, 7.668, 1.759], [12.021, 4.153, 6.83], [3.144, 10.405, 4.541], [4.099, 11.09, 6.535], [1.052, 12.073, 2.14], [8.235, 10.685, 3.025], [8.925, 3.58, 9.509], [5.165, 6.489, 4.188], [11.588, 1.137, 9.107], [9.616, 2.405, 11.367], [11.973, 4.508, 4.49], [8.201, 9.444, 9.846], [6.173, 10.073, 6.268], [2.816, 4.839, 5.627], [7.825, 11.631, 9.25], [6.449, 5.949, 10.689], [6.736, 1.389, 6.754], [4.156, 8.733, 1.289], [10.308, 6.896, 9.074], [9.207, 0.225, 1.835], [5.851, 8.065, 7.578], [11.964, 1.973, 11.288], [7.217, 6.15, 7.508], [2.79, 11.06, 8.455], [5.758, 11.051, 0.391], [1.436, 3.539, 11.583], [3.226, 0.705, 2.362], [9.706, 0.324, 5.678], [4.426, 1.114, 7.139], [4.36, 4.45, 0.781], [10.861, 9.5, 6.319], [0.108, 7.689, 6.596], [6.236, 11.165, 4.048], [4.436, 4.625, 10.641], [1.921, 4.117, 3.657], [10.08, 1.376, 3.614], [3.545, 5.453, 2.648], [10.237, 11.345, 0.002], [8.107, 2.05, 0.904], [9.187, 9.312, 11.916], [5.15, 4.557, 5.477], [6.88, 3.462, 4.219], [7.598, 4.067, 2.031], [6.833, 2.753, 8.755], [8.89, 2.405, 6.395], [6.212, 1.094, 0.032], [4.656, 9.394, 11.234], [2.95, 9.025, 9.594], [2.295, 7.113, 6.008]]}}, "notes_on_the_results": {"known_limit": "A later test found that the cells of amorphous Si₆₇H₂₅C₈ at 2.216 g/cm³ (a packing of 99) have partly unmixed. On average, Si is 94% of the atoms in a cell's richer half and 48% in the other, where a random mix would give about 74% and 60%. The means over the cells may therefore depend on their size, and needn't be a uniform film's. "}, "run_times": ["melt and quenches on learned NEPs in LAMMPS, and an anneal on PET-MAD-S 1.6, 6 runs (119 to 121 atoms): 6,244 to 7,835 s each on 4 vCPUs (AMD EPYC).", "r²SCAN+rVV10 relaxation in VASP, 6 runs (119 to 121 atoms): 317 to 716 s each on 16 vCPUs (AMD EPYC, Intel Xeon).", "r²SCAN response to a field in VASP, 3 runs (119 to 121 atoms): 1,183 to 2,536 s each on 16 vCPUs (AMD EPYC, Intel Xeon).", "r²SCAN+rVV10 force constants in VASP, 3 runs (119 to 121 atoms): 438 to 765 s each on 16 vCPUs (AMD EPYC, Intel Xeon).", "r²SCAN+rVV10 elastic constants in VASP, 6 runs (119 to 121 atoms): 788 to 2,378 s each on 16 vCPUs (AMD EPYC, Intel Xeon).", "HSE06 levels in VASP, 4 runs (119 to 121 atoms): 95 to 521 s each on 16 vCPUs (AMD EPYC, Intel Xeon).", "r²SCAN optical spectrum in VASP, 4 runs (119 to 121 atoms): 379 to 663 s each on 16 vCPUs (AMD EPYC).", "r²SCAN response to a field in VASP, with no result: 138 s on 16 vCPUs (AMD EPYC)."]}